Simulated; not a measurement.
{"formula": "NiIr4ZnGa2", "space_group": "P4/mmm", "property": "orbital make-up of the electronic states", "method": {"name": "r²SCAN, with Löwdin's projections of the states", "program": "our DFT code", "known_error": "In our tests on 61 crystals, our DFT code and VASP agreed within 0.05 eV on a centre and 1 point on a share nine times in ten, but another choice of orbitals often changes a share by 10 to 60% of itself, and typically moves a centre by 0.1 eV, or by 0.3 for an early metal's d and 0.7 for a metal's p."}, "notes": ["Our DFT code projects the states on free atoms' orbitals, made orthogonal by Löwdin's method, and our own script averages over energy, so counts and shares are approximate.", "A shell's centre is the mean energy of the middle 80% of its filled states, over all its element's atoms, and its marks are the means around their 10% and 90% points. Its count includes its share of the bonds, so a formally empty shell has one too.", "In our tests against measurement (in arXiv:1505.05245 and arXiv:2007.11150), r²SCAN put the d states of Zn and Cd 1.6 to 3.2 eV too high.", "Energies are from the Fermi level, and states are counted down to −12 eV, or −17 for Zn 3d, Ga 4s and Ga 4p. A shell may have gaps between its marks, so its centre is a mean and needn't be a level. Weight in a distant band can pull a mark far out, and the centre too.", "Densities of states are of both spins, and are converged to about 5%, except beside narrow peaks and in dips. Those at the Fermi level are averaged over about 0.1 eV, so beside a steep edge they take in its tail.", "The rest of the states lies in shells that aren't named, such as most elements' outer s, or in no orbital, as between the atoms. Most metals' empty p shells aren't projected on, so their neighbours' counts and shares take in part of that weight.", "These states are calculated without spin–orbit coupling, which would split Ir 5d.", "The remaining notes are on the crystal's structure and ground state.", "r²SCAN can give a metal moments that are too large, or that the real one lacks, and can choose the wrong order."], "structure": {"cell": {"a": 4.238, "c": 5.974}, "sites": [["Ni", "1a", 0, 0, 0], ["Ir", "4i", 0, 0.5, 0.2454], ["Zn", "1d", 0.5, 0.5, 0.5], ["Ga", "1b", 0, 0, 0.5], ["Ga", "1c", 0.5, 0.5, 0]], "relaxed_in": "r²SCAN", "starting_structure": "a calculated one from the Open Quantum Materials Database"}, "values": {"filled_shells": {"Ni 3d": {"electrons_per_atom": 8.6, "centre_eV": -2.7, "lower_mark_eV": -4.9, "upper_mark_eV": -1.1}, "Ir 5d": {"electrons_per_atom": 8.2, "centre_eV": -3.09, "lower_mark_eV": -6.0, "upper_mark_eV": -1.0}, "Zn 3d": {"electrons_per_atom": 10.0, "centre_eV": -7.38, "lower_mark_eV": -7.7, "upper_mark_eV": -5.9}, "Ga 4s": {"electrons_per_atom": 1.2, "centre_eV": -8.09, "lower_mark_eV": -10.2, "upper_mark_eV": -3.2}, "Ga 4p": {"electrons_per_atom": 2.5, "centre_eV": -4.86, "lower_mark_eV": -8.1, "upper_mark_eV": -1.7}}, "states_at_the_fermi_level_per_eV_per_atom": 0.38, "mean_states_per_eV_per_atom_in_ranges_from_the_fermi_level": {"−1.5 to 0 eV": 0.78, "−0.3 to 0 eV": 0.27, "0 to 0.3 eV": 0.52, "0 to 1.5 eV": 0.41}, "shares_at_the_fermi_level_percent": {"Ir 5d": 53, "Ni 3d": 33, "Ga 4p": 6, "Ga 4s": 1, "the rest": 6}, "states_at_the_fermi_level_per_eV_per_atom_of_its_element": {"Ni 3d": 0.99, "Ir 5d": 0.4, "Zn 3d": 0.011, "Ga 4s": 0.016, "Ga 4p": 0.094}}, "ground_state": {"method": "r²SCAN", "program": "our DFT code", "energy_above_hull_meV_per_atom": 19, "magnetic_order": "ferromagnetic"}, "notes_on_the_results": {"notes": ["Within 1.5 eV of the Fermi level the density of states, per eV and atom and averaged over about 0.1 eV, is highest (1.37) at −1.20 eV. Within 1.5 eV of the Fermi level it is lowest (0.18) at +0.90 eV."]}, "run_times": {"this_property": ["Our DFT code, r²SCAN single point with density of states (8 atoms, 486 k-points, 2,816-point k-mesh for the density of states, spin-polarised): 34 s on 16 vCPUs (AMD EPYC)."]}}